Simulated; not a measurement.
{"formula": "Ag2MgSnTe4", "space_group": "I-4", "property": "spin–orbit splittings at the band edges", "method": {"name": "r²SCAN with spin–orbit coupling", "program": "dft", "known_error": "In our tests on 11 semiconductors with no atom heavier than tellurium, r²SCAN's split-off energies were typically 5% under the measured ones (in Carrier and Wei, arXiv:cond-mat/0403409), while its gaps are usually too narrow, and its spin splittings have had only one test against measurement (Sakano et al., arXiv:1205.3005)."}, "notes": ["The bands, and so the gap, were made self-consistent with spin–orbit coupling, with no atom moved.", "The remaining notes are on the crystal's structure and ground state.", "r²SCAN+rVV10 puts Cu's and Ag's filled d levels too high, so such a compound's gap is typically 0.6 to 1.1 eV too narrow, and can close.", "With spin–orbit coupling a gap in r²SCAN+rVV10 is usually too narrow, so it needn't be nearer the real one than the gap without."], "caution": "Some of these results are doubtful; see the notes after them.", "values": {"r²SCAN_gap_without_the_coupling_eV": 0.67, "r²SCAN_gap_with_the_coupling_eV": 0.5, "valence_top_at": "Γ", "conduction_bottom_at": "Γ", "valence_split_off_energy_eV": 0.63, "valence_spin_splitting_meV": 2, "valence_spin_splitting_coefficient_α_eV_Å": 0.17, "conduction_spin_splitting_meV": 0, "conduction_spin_splitting_coefficient_α_eV_Å": 0.09}, "structure": {"cell": {"a": 6.453, "c": 12.692}, "sites": [["Ag", "2a", 0, 0, 0], ["Ag", "2c", 0, 0.5, 0.25], ["Mg", "2b", 0, 0, 0.5], ["Sn", "2d", 0, 0.5, 0.75], ["Te", "8g", 0.2482, 0.25, 0.8759]], "relaxed_in": "r²SCAN+rVV10", "starting_structure": "a calculated one from the Alexandria database"}, "ground_state": {"method": "r²SCAN+rVV10", "program": "dft", "energy_above_hull_meV_per_atom": 35, "magnetic_order": "none"}, "notes_on_the_results": {"notes": ["r²SCAN's gap with the coupling, 0.50 eV, is well under HSE06's with spin–orbit coupling, 0.87, which can make the spin splittings many times too large.", "Without the coupling, the valence edge at Γ has three levels within 89 meV. With it, the second pair of levels there lies 56 meV lower than the first, and the third 661 meV lower. That fits one threefold level which the crystal field has split, with a split-off energy of 629 meV, though the levels' orbitals weren't examined.", "Without the coupling, the conduction edge isn't a threefold level that lies clear of the other bands, so it gets no split-off energy.", "Spins at the valence edge: the band's two branches lie 2.5 meV apart. The edge lies 0.007 Å⁻¹ from Γ, where time reversal makes them meet, and under 1 meV higher than the band there. Near Γ they part by 2αk, with a linear coefficient α of 0.17 eV Å across [0 0 1] and next to nothing along it. The spins turn the opposite way to k as k goes round the point, in Dresselhaus's pattern. Their component along any one axis makes up at most 50% of their squared length, with each direction of k weighted by its splitting squared.", "Spins at the conduction edge: the band's two branches lie within 1 meV of each other. Near Γ they part by 2αk, with a linear coefficient α of 0.09 eV Å across [0 0 1] and next to nothing along it. The spins turn the opposite way to k as k goes round the point, in Dresselhaus's pattern. Their component along any one axis makes up at most 50% of their squared length, with each direction of k weighted by its splitting squared."]}, "run_times": {"this_property": ["r²SCAN single point, 2 runs (8 atoms): 8 s (32 k-points) and 9 s (128 k-points) on 4 vCPUs (AMD EPYC).", "r²SCAN single point with band energies, 2 runs (8 atoms, 5×5×5 k-mesh): 10 s (bands at 3 k-points) and 26 s (bands at 80 k-points) on 4 vCPUs (AMD EPYC).", "r²SCAN+SOC single point with band energies (8 atoms, 75 k-points, with a search for the band edges): 1.7 min on 16 vCPUs (Intel Xeon).", "Together these used 31 vCPU-minutes."]}}